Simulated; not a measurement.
{"formula": "MnP2O7", "space_group": "P-1", "property": "surface energy and band edges", "of": {"face": "(1 0 1)", "termination": "2 O, with PO2 at 1.21 Å beneath it as cut"}, "method": {"name": "r²SCAN+U (U = 1.7 eV on Mn) on a slab, with HSE06 for the band edges that are marked so", "program": "dft"}, "notes": ["The cut isn't flat, but goes round some atoms.", "The cut breaks 6.4 Mn–O (1.87 Å) bonds per nm², for the two new faces together.", "With a U, the d or f electrons at a face may have several states, and no other was sought.", "The slab is bare and stoichiometric. A learned potential (PET-OMat) chose its cut and starting positions, from which r²SCAN+U relaxed it, with its middle held.", "The remaining notes are on the crystal's structure and ground state.", "In our tests on oxides, the gap in r²SCAN with a U missed measured ones by 0.5 eV on average, and was about as often too wide as too narrow.", "r²SCAN+U can choose the wrong magnetic order, or give one to a crystal that really has none."], "caution": "Some of these results are doubtful; see the notes after them.", "values": {"surface_energy_J_per_m2": null, "ionisation_energy_eV": null, "electron_affinity_eV": null}, "structure": {"cell": {"a": 4.684, "b": 6.744, "c": 7.778, "alpha": 91.31, "beta": 92.82, "gamma": 105.45}, "sites": [["Mn", "1a", 0, 0, 0], ["Mn", "1h", 0.5, 0.5, 0.5], ["P", "2i", 0.0229, 0.6378, 0.2616], ["P", "2i", 0.3886, 0.7544, 0.8109], ["O", "2i", 0.1231, 0.8289, 0.1579], ["O", "2i", 0.1452, 0.3331, 0.5816], ["O", "2i", 0.1929, 0.534, 0.864], ["O", "2i", 0.2045, 0.9081, 0.8236], ["O", "2i", 0.2954, 0.5626, 0.3047], ["O", "2i", 0.3448, 0.2093, 0.0618], ["O", "2i", 0.4548, 0.7344, 0.622]], "relaxed_in": "r²SCAN+U (U = 1.7 eV on Mn)", "starting_structure": "a calculated one from the Materials Project", "slab": {"atoms": 200, "thickness_A": 19.0, "surface_cell": {"a": 10.82, "b": 12.08, "gamma": 108.1}}}, "ground_state": {"method": "r²SCAN+U", "program": "dft", "energy_above_hull_meV_per_atom": 0, "magnetic_order": "antiferromagnetic"}, "notes_on_the_results": {"notes": ["The slab, or the cell that it's set against, may not have kept the crystal's state of spins and orbitals, since the slab has under a quarter of that cell's gap. So its figures are unreliable, and none is given as a value."], "on_the_method": {"known_error": "None applies, since it gives no value."}}, "run_times": {"this_property": ["The learned potential PET-OMat, first guess at the structure, which DFT may not use (40 atoms): 12 s on 4 vCPUs (Intel Xeon).", "The learned potential PET-OMat, screening and relaxations of candidate slabs, 6 runs: from 9 s (at most 96 atoms) to 25 min (at most 200 atoms, 10 faces) on 16 vCPUs (AMD EPYC), summing to 44 min.", "r²SCAN+U relaxation in a fixed cell, 7 runs (spin-polarised, cell with vacuum): from 2.1 min (80 atoms, 8 k-points, 9 steps) to 27 min (120 atoms, 32 k-points, 6 steps) on 16 vCPUs, summing to 60 min.", "r²SCAN+U single point, 11 runs (spin-polarised): from 25 s (40 atoms, 81 k-points) to 6.9 min (80 atoms, 72 k-points, cell with vacuum) on 16 vCPUs, summing to 28 min.", "r²SCAN+U single point (120 atoms, 72 k-points, spin-polarised, cell with vacuum): 8.0 min on 32 vCPUs (AMD EPYC).", "r²SCAN+U single point with band energies (120 atoms, 72 k-points, bands at 22 k-points, spin-polarised, cell with vacuum): 26 min on 32 vCPUs (Intel Xeon).", "r²SCAN+U single point with band energies, 3 runs (spin-polarised): from 10 s (40 atoms, 20 k-points, bands at 1 k-point) to 8.6 min (200 atoms, 9 k-points, bands at 14 k-points, cell with vacuum) on 16 vCPUs (AMD EPYC), summing to 17 min.", "HSE06 single point with band energies (40 atoms, 20 k-points, bands at 3 k-points, spin-polarised): 42 s on 16 vCPUs (AMD EPYC).", "HSE06 single point, 3 runs (spin-polarised, cell with vacuum): from 7.1 min (80 atoms, 10 k-points) to 13 min (120 atoms, 4 k-points) on 16 vCPUs (AMD EPYC), summing to 32 min.", "Together these used 66 vCPU-hours.", "These runs were for 3 cuts of its faces together."]}}